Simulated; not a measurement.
{"formula": "Ni0.938Cr0.062O", "space_group": "Fm-3m", "property": "random alloy", "of": {"alloy": "Ni1-xCrxO", "x": 0.062}, "method": {"name": "r²SCAN+U (U = 2.4 eV on Ni and 1 eV on Cr) on a special quasirandom cell of 64 atoms, at 0 K and without the entropy of mixing; the gap is HSE06's without spin–orbit coupling, from that cell's highest filled level to its lowest empty one", "program": "The DFT code, and icet 4.0 for the arrangement", "known_error": "In our tests on 44 magnetic insulators of 3d metals, HSE06 missed the measured gap, mostly an edge of absorption, by 0.7 eV on average, and was usually too wide."}, "notes": ["Those differ slightly, which adds to the error of any difference between the runs, and can by itself fail a check.", "The gap is that of one small arrangement, whose outermost levels may lie on a few atoms, so it can differ in a larger cell.", "In our tests two codes' mixing energies differed by up to 1.3 meV per atom, which here would be 0.04 eV in the interaction parameter.", "HSE06 can hold up the moments of an open d shell, and open a false gap in a compound that is really a metal, or make a real gap far too wide.", "r²SCAN+U can choose the wrong magnetic order for an end member, or give one to a crystal that really has none.", "The cell holds only 2 Cr atoms, so it is a rough stand-in for a random alloy.", "The distances are means over each shared site's 6 nearest atoms.", "The formation energy is relative to Ni's fitted energy, Cr's fitted energy and O₂'s fitted energy."], "caution": "Some of these results are doubtful; see the notes after them.", "structure": {"cell": {"a": 4.195}, "sites": [[{"Ni": 0.938, "Cr": 0.062}, "4a", 0, 0, 0], ["O", "4b", 0.5, 0.5, 0.5]], "relaxed_in": "r²SCAN+U", "starting_structure": "one between the relaxed NiO and CrO, both begun in the structure of NiO, which is a measured one from the Crystallography Open Database"}, "values": {"band_gap_eV": 1.49, "mixing_energy_meV_per_atom": 14.9, "interaction_parameter_eV_per_shared_site": 0.507, "formation_energy_eV_per_atom": -1.25, "net_spin_moment_μB_per_atom": 0.0, "mean_sizes_of_spin_moments_in_atomic_spheres_μB": {"Ni": 1.65, "Cr": 3.07}, "density_g_per_cm3": 6.68, "volume_Å3_per_atom": 9.23, "volume_above_vegards_law_percent": -1.0, "mean_nearest_neighbour_distances_Å": {"Ni–O": 2.1, "Cr–O": 2.12}}, "ground_state": {"method": "r²SCAN+U", "program": "dft", "energy_above_hull_meV_per_atom": 53}, "notes_on_the_results": {"notes": ["CrO relaxes far from this structure, into space group Pmmn, and the mixing energy and Vegard's law are taken from that form.", "Among measured and predicted phases the hull is of NiO (Fm-3m), Cr2O3 (R-3c) and Ni, and lies 38 meV per atom below those end members.", "The cell's spins were started in the antiferromagnetic order that was found for NiO, with its ions' orbitals filled as in the end members. No other start was tried, so a lower state may exist, and a real alloy's spins may be disordered. The mixing energy is taken from each end member's own lowest state, which for CrO is antiferromagnetic.", "The search for the arrangement kept half of the Cr atoms on the sites of each direction of spin, as a random alloy has them on average.", "The structure is the supercell's average, in NiO's symmetry, and the atoms lie up to 0.11 Å from its sites. A learned potential took the relaxation's first steps, and DFT finished it.", "The lowest calculated mixture of competing phases rests on the fitted energy of Ni, with which that metal's compounds are usually off by 0.1 eV for each of its atoms, and seldom by over 0.3. Alloys and other metal-rich compounds of Ni are left out in r²SCAN+U, and one of them might lower the mixture."]}, "run_times": {"this_property": ["r²SCAN+U single point, 10 runs: from 2 s (2 atoms, 8×8×8 k-mesh, light settings) to 7 s (4 atoms, 1,323 k-points, spin-polarised) on 4 vCPUs (Intel Xeon), summing to 35 s.", "r²SCAN+U single point (64 atoms, 90 k-points, spin-polarised): 7.3 min on 16 vCPUs (Intel Xeon).", "r²SCAN+U relaxation, 2 runs (spin-polarised, 5 steps): 7 s (4 atoms, 256 k-points) and 10 s (2 atoms, 8×8×8 k-mesh) on 4 vCPUs (Intel Xeon).", "r²SCAN+U relaxation (64 atoms, 16 k-points, spin-polarised, 6 steps): 4.3 min on 16 vCPUs (Intel Xeon).", "r²SCAN+U single point with band energies, 2 runs (4 atoms, 1,323 k-points, spin-polarised): 10 s (bands at 35 k-points) and 11 s (bands at 156 k-points) on 4 vCPUs (Intel Xeon).", "r²SCAN+U single point with band energies, 3 runs (64 atoms, 90 k-points, spin-polarised): from 8.8 min (bands at 15 k-points) to 32 min (bands at 45 k-points) on 16 vCPUs (Intel Xeon), summing to 58 min.", "The learned potential PET-OMat, first guess at the structure, which DFT may not use (2 atoms): 12 s on 4 vCPUs (AMD EPYC).", "r²SCAN+U single point, 32 runs (spin-polarised): from 4 s (2 atoms, 432 k-points) to 18 s (8 atoms, 256 k-points, light settings) on 4 vCPUs (AMD EPYC), summing to 4.0 min.", "r²SCAN+U single point (8 atoms, 256 k-points, spin-polarised, light settings): 8 s on 16 vCPUs (AMD EPYC).", "r²SCAN+U search for the lowest filling of the orbitals, 3 runs (spin-polarised, light settings): from 2 s to 6 s (both of those: 2 atoms, 5×5×5 k-mesh) on 4 vCPUs (AMD EPYC), summing to 12 s.", "r²SCAN+U relaxation, 13 runs (spin-polarised): from 7 s (4 atoms, 192 k-points, 2 steps) to 38 s (2 atoms, 17×17×17 k-mesh, 9 steps) on 4 vCPUs (AMD EPYC), summing to 3.4 min.", "r²SCAN+U relaxation, 6 runs (spin-polarised): from 8 s (4 atoms, 800 k-points, 2 steps) to 20 s (4 atoms, 4,950 k-points, 5 steps) on 16 vCPUs (AMD EPYC), summing to 84 s.", "r²SCAN+U single point (4 atoms, 864 k-points, spin-polarised, light settings): 7 s on 4 vCPUs (AMD EPYC).", "r²SCAN+U single point with band energies (8 atoms, 400 k-points, bands at 130 k-points, spin-polarised): 9 s on 16 vCPUs (AMD EPYC).", "r²SCAN+U single point with band energies, 2 runs (8 atoms, 400 k-points, spin-polarised): 14 s (bands at 27 k-points) and 14 s (bands at 14 k-points) on 4 vCPUs (AMD EPYC).", "The learned potential PET-OMat, relaxations of the shaken end members, with the choice of their supercell (64 atoms): 28 s on 4 vCPUs (AMD EPYC).", "icet and the learned potential PET-OMat, search for a special quasirandom structure, and its relaxation to start DFT from, 2 runs (64 atoms): 27 to 30 s each on 4 vCPUs (AMD EPYC).", "r²SCAN+U relaxation, unconverged (64 atoms, 16 k-points, spin-polarised, 6 steps): 11 min on 16 vCPUs (Intel Xeon).", "HSE06 single point with band energies (64 atoms, 8 k-points, bands at 2 k-points, spin-polarised): 11 min on 32 vCPUs (Intel Xeon).", "Together these used 28 vCPU-hours.", "Its runs, timed or not, include those on its pure end members."]}}